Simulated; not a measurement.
{"formula": "BaSr2Cu2", "space_group": "P4/mbm", "property": "orbital make-up of the electronic states", "method": {"name": "r²SCAN, with Löwdin's projections of the states", "program": "our DFT code", "known_error": "In our tests on 61 crystals, our DFT code and VASP agreed within 0.05 eV on a centre and 1 point on a share nine times in ten, but another choice of orbitals often changes a share by 10 to 60% of itself, and typically moves a centre by 0.1 eV, or by 0.3 for an early metal's d and 0.7 for a metal's p."}, "notes": ["Our DFT code projects the states on free atoms' orbitals, made orthogonal by Löwdin's method, and our own script averages over energy, so counts and shares are approximate.", "A shell's centre is the mean energy of the middle 80% of its filled states, over all its element's atoms, and its marks are the means around their 10% and 90% points. Its count includes its share of the bonds, so a formally empty shell has one too.", "Energies are from the Fermi level, and states are counted down to −12 eV, or −17 for Ba 5p. A shell may have gaps between its marks, so its centre is a mean and needn't be a level. Weight in a distant band can pull a mark far out, and the centre too.", "Densities of states are of both spins, and are converged to about 5%, except beside narrow peaks and in dips. Those at the Fermi level are averaged over about 0.1 eV, so beside a steep edge they take in its tail.", "The rest of the states lies in shells that aren't named, such as most elements' outer s, or in no orbital, as between the atoms. Most metals' empty p shells aren't projected on, so their neighbours' counts and shares take in part of that weight.", "The empty d shells of Ba and Sr are projected on for the shares, and not for the counts.", "The d shells of Ba and Sr are wide enough to take in part of the neighbours' states, so their weight at the Fermi level can be too high.", "These states are calculated without spin–orbit coupling, which would split Ba 5p."], "values": {"filled_shells": {"Ba 5p": {"electrons_per_atom": 6.0, "centre_eV": -14.33, "lower_mark_eV": -14.4, "upper_mark_eV": -14.3}, "Cu 3d": {"electrons_per_atom": 9.9, "centre_eV": -2.83, "lower_mark_eV": -3.2, "upper_mark_eV": -2.4}}, "states_at_the_fermi_level_per_eV_per_atom": 0.58, "mean_states_per_eV_per_atom_in_ranges_from_the_fermi_level": {"−1.5 to 0 eV": 0.5, "−0.3 to 0 eV": 0.46, "0 to 0.3 eV": 1.03, "0 to 1.5 eV": 1.08}, "shares_at_the_fermi_level_percent": {"Ba 5d": 32, "Sr 4d": 31, "Cu 3d": 3, "the rest": 34}, "states_at_the_fermi_level_per_eV_per_atom_of_its_element": {"Ba 5d": 0.94, "Sr 4d": 0.45, "Cu 3d": 0.037}}, "structure": {"cell": {"a": 8.318, "c": 4.783}, "sites": [["Ba", "2a", 0, 0, 0], ["Sr", "4h", 0.1638, 0.6638, 0.5], ["Cu", "4g", 0.3974, 0.8974, 0]], "relaxed_in": "r²SCAN", "starting_structure": "a calculated one from the Alexandria database"}, "ground_state": {"method": "r²SCAN", "program": "our DFT code", "energy_above_hull_meV_per_atom": 102, "magnetic_order": "none"}, "notes_on_the_results": {"notes": ["Within 1.5 eV of the Fermi level the density of states, per eV and atom and averaged over about 0.1 eV, is highest (1.34) at +0.65 eV. Within 1.5 eV of the Fermi level it is lowest (0.21) at −0.75 eV."]}, "run_times": {"this_property": ["Our DFT code, r²SCAN single point with density of states, 2 runs (10 atoms, 200 k-points, 896-point k-mesh for the density of states): 28 to 29 s each on 16 vCPUs (AMD EPYC).", "Of these, the runs added for the analysis of the shells (methods run: r²SCAN) used 7.7 vCPU-minutes.", "Of these, the runs added for the analysis of the Fermi level (methods run: r²SCAN) used 7.5 vCPU-minutes.", "A calculation may also rest on runs that weren't added for it."]}}